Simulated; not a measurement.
{"formula": "Ba3HfZr2O9", "space_group": "P-3m1", "property": "effective masses", "method": {"name": "r²SCAN without spin–orbit coupling or phonons, as the bare bands' conductivity masses, averaged over each edge's carriers at 300 K", "program": "The DFT code and BoltzTraP2 26.3.1", "known_error": "In our tests against HSE06 with spin–orbit coupling, r²SCAN's mean masses were 8% off for the electrons of 12 semiconductors and 13% off for the holes of nine, which were mostly too light."}, "notes": ["The distance to the next band is the least at one k-point, among the states within 0.1 eV of the edge.", "The remaining notes are on the crystal's structure and ground state.", "The gap in r²SCAN is typically 20 to 30% too narrow, by our tests."], "values": {"electron_mass_mₑ": 0.56, "electron_density_of_states_mass_mₑ": 1.5, "effective_density_of_conduction_states_at_300_K_per_cm3": 4.6e+19, "conduction_bottom_at": "Γ", "distance_to_the_next_conduction_band_eV": 0.0, "hole_mass_mₑ": 2.0, "hole_density_of_states_mass_mₑ": 6.8, "effective_density_of_valence_states_at_300_K_per_cm3": 4.5e+20, "valence_top_at": "A", "distance_to_the_next_valence_band_eV": 0.0}, "structure": {"cell": {"a": 5.934, "c": 7.267}, "sites": [["Ba", "1a", 0, 0, 0], ["Ba", "2d", "1/3", "2/3", 0.3331], ["Hf", "1b", 0, 0, 0.5], ["Zr", "2d", "1/3", "2/3", 0.8323], ["O", "3e", 0.5, 0, 0], ["O", "6i", 0.166, 0.834, 0.6657]], "relaxed_in": "r²SCAN", "starting_structure": "a calculated one from the Alexandria database"}, "ground_state": {"method": "r²SCAN", "program": "dft", "energy_above_hull_meV_per_atom": 0, "magnetic_order": "none"}, "notes_on_the_results": {"notes": ["Three bands meet at the conduction bottom.", "Three bands meet at the valence top."]}, "run_times": {"this_property": ["r²SCAN single point with band energies (15 atoms, 4×4×4 k-mesh, bands at 38 k-points): 16 s on 4 vCPUs (AMD EPYC).", "r²SCAN single point with band energies, 5 runs (15 atoms, 4×4×4 k-mesh): from 11 s (bands at 257 k-points) to 23 s (bands at 320 k-points) on 16 vCPUs (AMD EPYC), summing to 77 s.", "BoltzTraP2, band interpolation and Boltzmann transport (15 atoms, 12 bands, 744 irreducible k-points): 32 s on 4 vCPUs (AMD EPYC).", "Together these used 24 vCPU-minutes."]}}